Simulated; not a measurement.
{"formula": "Sc6Fe2Ga", "space_group": "Immm", "property": "magnetocrystalline anisotropy and orbital moments", "method": {"name": "r²SCAN with spin–orbit coupling, in the projected form, by second variation, summed by tetrahedra", "program": "dft", "known_error": "On 20 ferromagnetic metals in our tests, given their measured structures and orders, it had the measured easy direction for 16 and the anisotropy constant within a factor of two for 10, but another order can reverse its sign. r²SCAN has no unique form for spins that can tilt. On 60 random magnets with small cells, in the DFT code but with smearing, older PAW data and coarser k-meshes, the spin–orbit part in its multicollinear form, which we trust less, differed from the projected form's by a median of 21%, and had the other sign for 6. In the projected form, second variation came within 10% of self-consistent runs for 56 of the 58 of those that had both."}, "notes": ["The anisotropy is for 0 K, and includes the dipolar energy. We haven't tested the orbital moments against measurements.", "An element's sites are numbered as they come in the structure.", "The remaining notes are on the crystal's structure and ground state.", "r²SCAN puts the magnetic metals Cr, Fe and Co too low in energy beside many of their compounds, so one that has been made can seem unstable, most of all where that element is among its competing phases.", "r²SCAN can give a metal moments that are too large, or that the real one lacks, and can choose the wrong order."], "values": {"anisotropy_constant_MJ_per_m3": 0.022, "anisotropy_energy_meV_per_magnetic_atom": 0.012, "easy_axis": "c", "hard_axis": "a", "direction_is_clear_of_the_k_point_error": true, "spin_magnetisation_T": 0.14, "orbital_moments_μB": {"spins along c": {"Sc3": -0.006, "Fe1": 0.048, "Fe2": 0.042}, "spins along b": {"Sc3": -0.001, "Fe1": 0.05, "Fe2": 0.043}}}, "structure": {"cell": {"a": 8.8, "b": 8.92, "c": 9.219}, "sites": [["Sc", "8l", 0, 0.2079, 0.1819], ["Sc", "8m", 0.2962, 0, 0.2403], ["Sc", "8n", 0.3168, 0.2782, 0], ["Fe", "4e", 0.1291, 0, 0], ["Fe", "4i", 0, 0, 0.3822], ["Ga", "2b", 0, 0.5, 0.5], ["Ga", "2d", 0.5, 0, 0.5]], "relaxed_in": "r²SCAN", "starting_structure": "a calculated one from the Alexandria database"}, "ground_state": {"method": "r²SCAN", "program": "dft", "energy_above_hull_meV_per_atom": 54, "magnetic_order": "ferromagnetic"}, "notes_on_the_results": {"notes": ["Spin–orbit coupling is added to the collinear state by second variation. In r²SCAN the spin moments within atomic spheres are Sc1 −0.21, Sc2 −0.09, Sc3 −0.27, Fe1 2.21, Fe2 2.05 μB.", "The easiest direction is c. Spins along b cost 0.0122 meV per magnetic atom more, and along a, the hardest, 0.0481. The barrier between the first two is K = 0.0216 MJ/m³, to within about 0.0026 from the k-points and how they are summed.", "In meV per magnetic atom, the energy along b less that along c is made of −0.0190 from spin–orbit coupling in second variation with smearing, −0.0026 from removing the smearing and +0.0337 from the dipolar fields between the atoms (without a sample's shape). Half the change in each element's spin–orbit energy is Sc −0.0079, Fe −0.0047, Ga −0.0058. That splits what two elements cause together equally between them, and would add up to the first part if second order were exact.", "Orbital moments are means over a site's atoms, projected on orthogonalised (Löwdin) atomic orbitals, in second variation, and positive where parallel to the atom's spin.", "The anisotropy field 2|K|/M would be 0.399 T and the hardness 1.21, but no field, magnetic hardness or energy product is given as a value where μ₀M is under 0.2 T.", "The dipolar part is summed over the spin density of the run without spin–orbit coupling. It leaves out each atom's field on itself, taking an atom to be all the points that lie nearest to it. With touching spheres as the atoms, it would be +0.0404 meV per magnetic atom, in place of +0.0337.", "In its projected form, r²SCAN sees the spin density only along the direction that is being tested, so a tilt of the spins away from that direction has no exchange field.", "The finest k-mesh has 864 points. The directions' energies are summed on it by tetrahedra, which have no smearing but converge more slowly with the k-mesh. The density, the spin and orbital moments and the elements' shares have a Gaussian smearing of 0.1 eV. The PAW data and the cutoff, of 561 eV, are the defaults of the DFT code."]}, "run_times": {"this_property": ["r²SCAN single point (18 atoms, 108 k-points, spin-polarised): 76 s on 8 vCPUs (Intel Xeon).", "NumPy and SciPy, dipolar sum over the spin density: 21 s on 8 vCPUs (Intel Xeon).", "r²SCAN single point with force-theorem magnetic anisotropy, continued from the converged state (18 atoms, 108 k-points, 864-point k-mesh for the non-self-consistent bands, spin-polarised): 10 min on 8 vCPUs (Intel Xeon).", "Together these used 97 vCPU-minutes."]}}